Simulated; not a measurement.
{"formula": "KBePuSe3", "space_group": "P2_1/m", "property": "Bader charges", "method": {"name": "r²SCAN+rVV10, with Bader's analysis of the density", "program": "our DFT code", "known_error": "In our tests on over 100 crystals, our DFT code's and VASP's mean charges of an element differed by 0.01 e in the median, and by about 0.3 e at most, in perchlorates, where our DFT code's match a calculation with all the electrons."}, "notes": ["Sites are numbered by element in the order of the structure's list, and are given only where an element's atoms differ by 0.05 e or more.", "A Bader charge is not an oxidation state: in a salt it's usually smaller, and in an alloy it also counts how the atoms share the space.", "Our own script averages the atoms' charges, and gives any maximum of the density on a bond between two like atoms of a non-metal or metalloid to those atoms.", "The values leave out spin–orbit coupling.", "The remaining notes are on the crystal's structure and ground state.", "A partly filled 5f shell has several states in r²SCAN, and a calculation can end in one that is up to 0.1 eV per atom above the lowest, with another gap and another ranking of the magnetic orders.", "r²SCAN puts the filled 5f levels of plutonium too high and the empty ones too low, so the real gap may be much wider than r²SCAN's.", "r²SCAN+rVV10 can choose the wrong magnetic order, or give one to a crystal that really has none."], "caution": "The crystal's structure or ground state is in some doubt; see the notes after the results.", "structure": {"cell": {"a": 9.231, "b": 4.04, "c": 9.243, "beta": 104.86}, "sites": [["K", "2e", 0.1919, 0.25, 0.2294], ["Be", "2e", 0.0736, 0.25, 0.6046], ["Pu", "2e", 0.6675, 0.25, 0.1536], ["Se", "2e", 0.1063, 0.25, 0.8471], ["Se", "2e", 0.5504, 0.25, 0.8312], ["Se", "2e", 0.8309, 0.25, 0.4779]], "relaxed_in": "r²SCAN+rVV10", "starting_structure": "a calculated one from the Alexandria database"}, "values": {"mean_charges_e": {"K": 0.82, "Be": 1.63, "Pu": 1.72, "Se": -1.39}, "charges_of_unlike_sites_e": {"Se1": -1.39, "Se2": -1.22, "Se3": -1.56}, "mean_basin_volumes_Å3": {"K": 21.3, "Be": 2.6, "Pu": 21.4, "Se": 38.3}}, "ground_state": {"method": "r²SCAN+rVV10", "program": "our DFT code", "energy_above_hull_meV_per_atom": 79, "magnetic_order": "ferromagnetic", "kind_of_order_is_decided_in_this_method": false}, "notes_on_the_results": {"notes": ["The basins leave out 4% of the cell, where the density is under 0.001 electrons per bohr³.", "The remaining notes are on the crystal's structure and ground state.", "The ground state's moments on plutonium are the spins alone, without the orbital moments that spin–orbit coupling brings. The real moments on plutonium, and their order, may be quite different, or they may vanish.", "The magnetic order is undecided, since the lowest states are too close to rank with confidence."]}, "run_times": {"this_property": ["Our DFT code, r²SCAN+rVV10 single point with Bader charges (12 atoms, 112 k-points, spin-polarised): 75 s on 16 vCPUs (Intel Xeon)."]}}